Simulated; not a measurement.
{"formula": "Sb2AsP", "space_group": "Cm", "property": "Bader charges", "method": {"name": "r²SCAN+rVV10, with Bader's analysis of the density", "program": "our DFT code", "known_error": "In our tests on over 100 crystals, our DFT code's and VASP's mean charges of an element differed by 0.01 e in the median, and by about 0.3 e at most, in perchlorates, where our DFT code's match a calculation with all the electrons."}, "notes": ["Sites are numbered by element in the order of the structure's list, and are given only where an element's atoms differ by 0.05 e or more.", "A Bader charge is not an oxidation state: in a salt it's usually smaller, and in an alloy it also counts how the atoms share the space.", "Our own script averages the atoms' charges, and gives any maximum of the density on a bond between two like atoms of a non-metal or metalloid to those atoms.", "The values leave out spin–orbit coupling."], "caution": "The crystal's structure or ground state is in some doubt; see the notes after the results.", "structure": {"cell": {"a": 11.614, "b": 3.912, "c": 4.641, "beta": 90.37}, "sites": [["Sb", "2a", 0, 0, 0], ["Sb", "2a", 0.2665, 0, 0.4757], ["As", "2a", 0.4903, 0, 0.6112], ["P", "2a", 0.7849, 0, 0.1112]], "relaxed_in": "r²SCAN+rVV10", "starting_structure": "a calculated one from the Alexandria database"}, "values": {"mean_charges_e": {"Sb": 0.55, "As": -0.45, "P": -0.65}, "charges_of_unlike_sites_e": {"Sb1": 0.52, "Sb2": 0.58}, "mean_basin_volumes_Å3": {"Sb": 26.8, "As": 26.2, "P": 25.6}}, "ground_state": {"method": "r²SCAN+rVV10", "program": "our DFT code", "energy_above_hull_meV_per_atom": 57, "magnetic_order": "none"}, "notes_on_the_results": {"notes": ["The remaining notes are on the crystal's structure and ground state.", "In r²SCAN+rVV10, a gap as narrow as this crystal's is often half the real one, or less."]}, "run_times": {"this_property": ["Our DFT code, r²SCAN+rVV10 single point with Bader charges (4 atoms, 384 k-points): 18 s on 4 vCPUs (Intel Xeon)."]}}